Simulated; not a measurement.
{"material": "amorphous Si₂₉B₂₇Al₂₅Ge₁₉ oxide", "family": "silicate glasses and oxynitrides", "design": {"base": "B", "second": "Al", "second_percent": 25, "third": "Ge", "third_percent": 19, "fourth": "Si", "fourth_percent": 29, "nitrogen": 0}, "nominal_atomic_percent": {"Al": 9.12, "B": 9.85, "Ge": 6.93, "O": 63.5, "Si": 10.58}, "method": "The learned potential PET-MAD-S 1.6 cooled 6 melts of about 100 atoms (starting temperature 4000 to 4500 K) at 110 to 120 K/ps, with its pressure corrected to DFT's, to 45% of their starting temperature, and then to 300 K in a few ps. r²SCAN+rVV10 then relaxed each glass's atoms and volume at 0 K. Springs kept the hot anions from pairing. So fast a quench leaves more disorder than a real glass has, and the composition may really crystallise or unmix. VASP then calculated the cells in r²SCAN+rVV10 at one k-point, without spin. A cell counts as relaxed if no force is over 0.15 eV/Å. A learned potential proposes how the ions follow a strain or a field, and directions in which it slides are pinned. That can leave one cell's modulus a fifth too high. The moduli are Voigt's averages, an upper bound. Neighbours are counted within 1.32 times the cation's usual distance to its three nearest anions, and their means are over the cations. The mean bond length averages each kind of bond's median. The formation energy is from the elements' crystals and molecules, whose runs had their own cutoff and k-meshes, with no correction. The electrons' responses are plain r²SCAN's. The spectrum is of independent electrons on a finer mesh, with the empty bands raised by HSE06's shift. Tauc's line is fitted where α is 30,000 to 200,000 per cm, and no gap is given where it ends well below the cells' lowest transitions. The index is at 633 nm, from ε∞ in a finite field, with that spectrum's dispersion.", "check_against_measurements": {"summary": "Against measurements on dense films and bulk glasses of oxides and oxynitrides, this method's mean error, and its root-mean-square error in a change, were: density 1% low and 5% (45 cases); Young's modulus 18% low and 21% (29 cases); index 1% high and 3% (34 cases); dielectric constant κ 3% low and 37% (76 cases); Tauc gap 13% low and 23% (31 cases, and 1 with no value). Over amorphous materials of all sorts, they were 1% high and 2% for 50 bond lengths, and 1% high and 13% for 53 coordination numbers. No formation energy or thermal conductivity was compared.", "properties": {"density": {"bar": "met", "least_change_taken_as_resolved": "12%"}, "Young's modulus": {"bar": "missed, with an error in a change of 21% (23% among films), against a bar of 11% and 64% for predicting no change", "least_change_taken_as_resolved": "26%"}, "refractive index": {"bar": "missed, with an error in a change of 4.1% among films, against a bar of 3.5% and 19% for predicting no change", "least_change_taken_as_resolved": "7%"}, "dielectric constant κ": {"bar": "missed, with an error in a change of 37% (45% among films), against a bar of 15% and 90% for predicting no change", "least_change_taken_as_resolved": "57%"}, "Tauc gap": {"bar": "missed, with an error in a change of 23%, against a bar of 9% and 39% for predicting no change", "least_change_taken_as_resolved": "26%"}, "mean bond length": {"bar": "missed, with an error in a change of 2.7% among films, against a bar of 2% and 22% for predicting no change", "least_change_taken_as_resolved": "4%"}, "mean coordination number": {"bar": "missed, with an error in a change of 13% (15% among films), against a bar of 10% and 69% for predicting no change", "least_change_taken_as_resolved": "17%"}}}, "density_g_per_cm3": {"mean": 2.711, "standard_error": 0.033, "cells": 4}, "youngs_modulus_gpa": {"mean": 61.983, "standard_error": 3.413, "cells": 4}, "refractive_index": {"mean": 1.561, "standard_error": 0.004, "cells": 3}, "static_dielectric_constant": {"mean": 5.216, "standard_error": 0.085, "cells": 3}, "tauc_gap_ev": {"mean": 5.288, "standard_error": 0.279, "cells": 3}, "mean_coordination": {"mean": 3.848, "standard_error": 0.035, "cells": 4}, "mean_bond_length_angstrom": {"mean": 1.639, "standard_error": 0.003, "cells": 4}, "formation_energy_ev_per_atom": {"mean": -2.619, "standard_error": 0.008, "cells": 4}, "reuss_lower_bound_on_youngs_modulus_gpa": 54.291, "neighbours": {"Al": {"O": {"number": 4.25, "median_distance_angstrom": 1.78}}, "B": {"O": {"number": 3.0, "median_distance_angstrom": 1.364}}, "Ge": {"O": {"number": 4.214, "median_distance_angstrom": 1.753}}, "O": {"Al": {"number": 0.605, "median_distance_angstrom": 1.78}, "B": {"number": 0.451, "median_distance_angstrom": 1.364}, "Ge": {"number": 0.466, "median_distance_angstrom": 1.753}, "Si": {"number": 0.684, "median_distance_angstrom": 1.62}}, "Si": {"O": {"number": 4.023, "median_distance_angstrom": 1.62}}}, "spectrum": {"note": "Near and below the gap it includes the defect states that so fast a quench leaves.", "photon_energy_ev": [4.3, 4.8, 5.3, 5.8, 6.3, 6.8, 7.3, 7.8, 8.3], "epsilon_2": [0.0, 0.0, 0.004, 0.046, 0.093, 0.206, 0.36, 0.533, 0.669]}, "notes_on_the_results": {"remarks": ["Cell 1 gave no relaxation. The run was lost.", "Cell 5 gave no relaxation. The relaxation stalled.", "HSE06's highest filled and lowest empty levels at Γ, which may be a defect's, lie 4.89, 5.34, 5.19 eV apart in the cells. It puts the six levels on each side of the gap 1.33 eV further apart, on average, than r²SCAN does.", "Tauc's line is fitted to the cells' mean r²SCAN spectrum of independent electrons, raised by that much, where α is 30,000 to 200,000 cm⁻¹. α first reaches 10,000 cm⁻¹ at 5.95 eV and 100,000 cm⁻¹ at 7.60 eV.", "The cells' own indices are 1.569, 1.556, 1.558, and those cells' mean density is 2.741 g/cm³."]}, "run_times": ["melt and quench on the learned potential PET-MAD-S 1.6 (with VASP's single points, to correct its pressure), 6 runs (99 to 104 atoms): 5,279 to 10,149 s each on 4 vCPUs (AMD EPYC, Intel Xeon).", "r²SCAN+rVV10 relaxation in VASP, 5 runs (99 to 101 atoms): 546 to 23,187 s each on 16 vCPUs (AMD EPYC).", "r²SCAN response to a field in VASP, 3 runs (99 to 101 atoms): 767 to 1,863 s each on 16 vCPUs (AMD EPYC, Intel Xeon).", "r²SCAN response to a field in VASP (again, by damped steps, as the Born charges had missed their sum rule) (99 atoms): 2,318 s on 16 vCPUs (AMD EPYC).", "r²SCAN+rVV10 force constants in VASP, 3 runs (99 to 101 atoms): 809 to 1,141 s each on 16 vCPUs (AMD EPYC).", "r²SCAN+rVV10 elastic constants in VASP, 4 runs (99 to 101 atoms): 1,269 to 2,260 s each on 16 vCPUs (AMD EPYC, Intel Xeon).", "HSE06 levels in VASP, 3 runs (99 to 101 atoms): 112 to 203 s each on 16 vCPUs (AMD EPYC).", "r²SCAN optical spectrum in VASP, 3 runs (99 to 101 atoms): 534 to 827 s each on 16 vCPUs (AMD EPYC).", "r²SCAN+rVV10 relaxation in VASP, with no result as it passed its time limit: 39,604 s on 16 vCPUs (AMD EPYC)."]}